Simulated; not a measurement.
{"formula": "Bi2Co2O7", "space_group": "Fd-3m", "property": "magnetic moments under pressure", "method": {"name": "r²SCAN+U (U = 2.3 eV on Co), from cells of slightly less and more volume with the shape and atoms relaxed, at 0 K", "program": "dft", "known_error": "In our tests of r²SCAN on three strongly magnetic metals, the net moment's fall with pressure was within 12% of the measured one in two of them, but three times too small in YFe₂, and in 29 crystals whose d ln m/d ln V was 1 or more, another meta-GGA found no magnetic order in half, and typically differed by a factor of two in the rest."}, "notes": ["The values leave out spin–orbit coupling.", "The remaining notes are on the crystal's structure and ground state.", "r²SCAN+U can choose the wrong magnetic order, or give one to a crystal that really has none."], "caution": "The crystal's structure or ground state is in some doubt; see the notes after the results.", "values": {"log_moment_slope_with_log_volume": 0.6, "hydrostatic_bulk_modulus_GPa": 200}, "structure": {"origin_choice": 2, "cell": {"a": 9.952}, "sites": [["Bi", "16c", 0, 0, 0], ["Co", "16d", 0.5, 0.5, 0.5], ["O", "8a", 0.125, 0.125, 0.125], ["O", "48f", 0.4239, 0.125, 0.125]], "relaxed_in": "r²SCAN+U (U = 2.3 eV on Co)", "starting_structure": "a guess, made by putting other elements into another crystal's structure, and relaxing or resizing it with learned potentials"}, "ground_state": {"method": "r²SCAN+U", "program": "dft", "energy_above_hull_meV_per_atom": 154, "magnetic_order": "ferromagnetic"}, "notes_on_the_results": {"notes": ["With 2% less and more volume (steps of 0.02 in ln V), and the shape and atoms relaxed, in the same magnetic order, the pressure changes by +4.18 and −3.81 GPa, which is a bulk modulus of 200 GPa.", "The integral of the spin density's size, which is 0.20 μB per atom, changes by −1.12% when squeezed and by +1.28% when stretched, so d ln m/d ln V is 0.60. The net moment changes by −0.006 and +0.006 μB per formula unit.", "The remaining notes are on the crystal's structure and ground state.", "The crystal comes out as a metal with its U, which suits insulators: a U favours moments, and an order of charges or orbitals that would open a gap can be missed."]}, "run_times": {"this_property": ["r²SCAN+U relaxation in a fixed cell, 3 runs (22 atoms, 7×7×7 k-mesh, spin-polarised): from 16 s (1 step) to 20 s (3 steps) on 16 vCPUs (AMD EPYC), summing to 55 s."]}}